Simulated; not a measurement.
{"formula": "Ba2BiCoO5", "space_group": "Cmc2_1", "property": "refractive index and optical absorption", "method": {"name": "r²SCAN+U by independent particles, moved to HSE06's gap, without excitons, local fields, phonons or spin–orbit coupling", "program": "dft", "known_error": "We have no test on magnets, and in our tests on 54 other crystals with direct gaps over 1.2 eV, it missed the refractive index measured below the gap by 3% on average."}, "notes": ["In a magnet one shift for all transitions is crude, and those within an ion's own shell, which colour many such crystals, are missing. If p, d or f levels of Bi form a band edge, spin–orbit coupling mixes them, which can brighten a weak or forbidden transition, though not one that parity forbids.", "The onsets share the error of HSE06's gap. In our tests on 44 magnetic insulators of 3d metals, HSE06 missed the measured gap, mostly an edge of absorption, by 0.7 eV on average, and was usually too wide.", "The remaining notes are on the crystal's structure and ground state.", "In our tests on oxides, the gap in r²SCAN with a U missed measured ones by 0.5 eV on average, and was about as often too wide as too narrow.", "r²SCAN+U can choose the wrong magnetic order, or give one to a crystal that really has none."], "values": {"refractive_index_at_long_wavelengths": 2.13, "electronic_permittivity": 4.53, "refractive_index_at_589_nm": 2.27, "refractive_index_at_589_nm_by_polarisation": {"along a": 2.3, "along b": 2.23, "along c": 2.28}, "birefringence_at_long_wavelengths": 0.055, "birefringence_at_589_nm": 0.073, "abbe_number": null, "onset_of_direct_absorption_at_1_per_μm_eV": 2.61, "onset_above_band_gap_eV": 0.0, "onset_of_direct_absorption_at_10_per_μm_eV": 2.65, "direct_absorption_at_589_nm_per_μm": 0, "efficiency_of_an_ideal_solar_cell_0.5_μm_thick_by_direct_absorption_percent": 9.7}, "structure": {"cell": {"a": 3.574, "b": 14.265, "c": 12.275}, "sites": [["Ba", "4a", 0, 0.0817, 0], ["Ba", "4a", 0, 0.1565, 0.3062], ["Bi", "4a", 0, 0.1964, 0.5827], ["Co", "4a", 0, 0.4542, 0.2425], ["O", "4a", 0, 0.0151, 0.6889], ["O", "4a", 0, 0.2625, 0.9626], ["O", "4a", 0, 0.3273, 0.2088], ["O", "4a", 0, 0.334, 0.6371], ["O", "4a", 0, 0.4875, 0.874]], "relaxed_in": "r²SCAN+U (U = 2.3 eV on Co)", "starting_structure": "a calculated one from the Alexandria database"}, "ground_state": {"method": "r²SCAN+U", "program": "dft", "energy_above_hull_meV_per_atom": 76, "magnetic_order": "antiferromagnetic"}, "notes_on_the_results": {"notes": ["Every transition is moved up by 1.12 eV, which makes the least direct gap 2.61 eV, as in HSE06. That is also its band gap.", "The transition across r²SCAN+U's least direct gap is weak: its Kane energy 2|p|²/m is 0.01 eV, as a mean over polarisations (0.00 along a, 0.00 along b and 0.04 along c). The first transition at that point whose mean Kane energy is 1 eV or more lies 2.83 eV higher. But absorption is strong just above that gap, so the transition across the least direct gap doesn't describe the edge.", "Up to 10 eV, the mean ε₂, smoothed by 0.1 eV, has peaks of 2.1 at 2.8 eV, 1.7 at 3.8 eV, 4.9 at 5.9 eV and 4.8 at 6.9 eV.", "The mean index rises by 0.3028 from 656 to 486 nm, for an Abbe number of 4.2, which doesn't count, since the crystal absorbs at or near those wavelengths.", "Sunlight (AM1.5G) offers 4.9 mA/cm² above the band gap of 2.61 eV, of which a film 500 nm thick on a mirror, with no reflection at its front, absorbs 4.6. With only the radiative loss of a perfect absorber with that gap, a film's efficiency would be 9.7%."]}, "run_times": {"this_property": ["HSE06 single point with band energies (36 atoms, 12 k-points, bands at 6 k-points, spin-polarised): 65 s on 32 vCPUs (AMD EPYC).", "r²SCAN+U single point with independent-particle optics (36 atoms, 60 k-points, 30-point k-mesh for the optics, 349 bands, k·p interpolation between the k-points, spin-polarised): 5.2 min on 16 vCPUs (AMD EPYC).", "r²SCAN+U single point with independent-particle optics (36 atoms, 60 k-points, 1 k-point for the optics, 109 empty bands, spin-polarised): 2.1 min on 16 vCPUs (AMD EPYC).", "Together these used 2.5 vCPU-hours."]}}